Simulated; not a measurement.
{"material": "amorphous In₇₆Sn₁₇Hf₇ oxide", "family": "amorphous oxide semiconductors", "design": {"base": "In", "second": "Sn", "second_percent": 17, "third": "Hf", "third_percent": 7, "fourth": null, "fourth_percent": 0}, "nominal_atomic_percent": {"Hf": 2.67, "In": 29.01, "O": 61.83, "Sn": 6.49}, "method": "One cell of this glass, which learned potentials quenched from the melt and DFT then relaxed. One cell's values scatter about the glass's. Springs kept the hot anions from pairing. So fast a quench leaves more disorder than a real glass has, and the composition may really crystallise or unmix. VASP then calculated the cells in r²SCAN+rVV10 at one k-point, without spin. A cell counts as relaxed if no force is over 0.15 eV/Å. A learned potential proposes how the ions follow a strain or a field, and directions in which it slides are pinned. That can leave one cell's modulus a fifth too high. The moduli are Voigt's averages, an upper bound. Neighbours are counted within 1.32 times the cation's usual distance to its three nearest anions, and their means are over the cations. The mean bond length averages each kind of bond's median. The formation energy is from the elements' crystals and molecules, whose runs had their own cutoff and k-meshes, with no correction. The electrons' responses are plain r²SCAN's. ε∞ is from our DFT code, by perturbation theory on a 3×3×3 mesh, with the cells as VASP had relaxed them. The ions' part of κ is VASP's, with Born charges from a finite field at one k-point. The spectrum is VASP's, of independent electrons on a 3×3×3 mesh, with the empty bands raised by HSE06's shift. Tauc's line is fitted where α is 30,000 to 200,000 per cm, and no gap is given where it ends well below the cells' lowest transitions. The index is at 633 nm, from our DFT code's ε∞, with that spectrum's dispersion.", "check_against_measurements": {"summary": "Against measurements on dense films and bulk glasses of oxides and oxynitrides, this method's mean error, and its root-mean-square error in a change, were: density 1% low and 5% (45 cases); Young's modulus 18% low and 21% (29 cases); index 1% high and 3% (34 cases); dielectric constant κ 3% low and 37% (76 cases); Tauc gap 13% low and 23% (31 cases, and 1 with no value). Over amorphous materials of all sorts, they were 1% high and 2% for 50 bond lengths, and 1% high and 13% for 53 coordination numbers. No formation energy or thermal conductivity was compared. Those cases had ε∞ from VASP's finite field at one k-point, so the index and κ with our DFT code's ε∞ haven't been compared with measurements.", "properties": {"density": {"bar": "met", "least_change_taken_as_resolved": "12%"}, "Young's modulus": {"bar": "missed, with an error in a change of 21% (23% among films), against a bar of 11% and 64% for predicting no change", "least_change_taken_as_resolved": "26%"}, "refractive index": {"bar": "missed, with an error in a change of 4.1% among films, against a bar of 3.5% and 19% for predicting no change", "least_change_taken_as_resolved": "7%"}, "dielectric constant κ": {"bar": "missed, with an error in a change of 37% (45% among films), against a bar of 15% and 90% for predicting no change", "least_change_taken_as_resolved": "57%"}, "mean bond length": {"bar": "missed, with an error in a change of 2.7% among films, against a bar of 2% and 22% for predicting no change", "least_change_taken_as_resolved": "4%"}, "mean coordination number": {"bar": "missed, with an error in a change of 13% (15% among films), against a bar of 10% and 69% for predicting no change", "least_change_taken_as_resolved": "17%"}}}, "atoms_in_the_cell": {"Hf": 3, "In": 28, "O": 60, "Sn": 6}, "density_g_per_cm3": 6.901, "youngs_modulus_gpa": 98.569, "mean_coordination": 5.595, "mean_bond_length_angstrom": 2.14, "formation_energy_ev_per_atom": -1.933, "static_dielectric_constant": 15.621, "refractive_index": 2.153, "tauc_gap_ev": 2.241, "bulk_modulus_gpa": 103.572, "shear_modulus_gpa": 36.741, "electronic_dielectric_constant": 4.376, "hse06_gap_between_levels_at_gamma_ev": 1.907, "failures": [], "structure_from_the_learned_potential": {"cubic_cell_side_angstrom": 10.948, "positions_angstrom": {"Hf": [[2.06, 2.953, 8.159], [0.718, 5.835, 10.18], [0.903, 8.268, 1.609]], "In": [[8.195, 3.019, 5.266], [6.285, 6.999, 1.665], [8.913, 8.853, 2.658], [6.668, 0.436, 4.204], [9.755, 0.176, 9.14], [6.244, 7.85, 7.744], [4.122, 10.86, 8.567], [5.545, 8.605, 4.463], [9.553, 5.192, 2.465], [8.668, 6.806, 10.585], [10.501, 0.728, 3.288], [7.073, 6.03, 4.948], [2.521, 2.034, 2.252], [0.635, 7.495, 4.723], [3.389, 7.795, 10.015], [2.686, 9.989, 4.409], [7.946, 2.901, 8.853], [4.899, 3.074, 6.619], [1.608, 10.857, 10.308], [1.865, 3.829, 4.669], [0.099, 1.084, 6.385], [0.927, 8.747, 7.889], [9.059, 8.892, 6.259], [6.964, 9.907, 10.449], [3.123, 6.508, 6.721], [5.442, 5.24, 9.373], [7.877, 1.442, 1.356], [9.432, 5.755, 7.274]], "O": [[3.33, 4.416, 7.303], [0.92, 2.413, 3.508], [4.449, 6.871, 8.382], [3.85, 2.932, 4.667], [3.642, 1.758, 7.736], [4.999, 9.193, 10.446], [8.731, 3.886, 7.095], [8.198, 10.846, 2.881], [3.09, 0.078, 2.531], [5.924, 0.375, 1.02], [7.896, 7.068, 6.559], [7.731, 9.391, 8.418], [7.312, 9.875, 5.598], [10.617, 6.97, 2.814], [2.64, 9.524, 8.859], [8.573, 0.11, 10.848], [10.664, 7.339, 0.187], [5.152, 5.321, 2.619], [1.018, 0.095, 4.814], [0.989, 3.011, 6.483], [10.762, 9.875, 1.997], [7.004, 2.835, 10.868], [7.771, 8.383, 0.825], [6.954, 2.337, 3.288], [3.629, 0.719, 10.612], [4.865, 6.381, 0.176], [2.454, 4.19, 2.425], [6.423, 1.589, 6.021], [0.071, 9.608, 9.749], [9.736, 2.348, 9.732], [8.477, 1.143, 7.775], [2.47, 9.182, 0.57], [2.205, 8.434, 6.096], [8.815, 4.879, 4.367], [1.023, 1.181, 8.519], [6.108, 3.675, 8.243], [7.234, 7.585, 3.565], [7.088, 6.562, 9.236], [2.259, 6.447, 0.525], [10.797, 4.721, 0.892], [1.256, 3.87, 9.802], [4.765, 10.471, 4.573], [1.728, 6.875, 8.736], [9.666, 2.324, 1.902], [9.963, 8.907, 4.456], [5.236, 7.032, 5.751], [6.006, 0.763, 9.15], [2.001, 8.325, 3.302], [4.528, 2.653, 1.757], [1.186, 1.466, 0.7], [9.453, 1.426, 5.023], [5.275, 9.711, 7.299], [5.012, 8.591, 2.369], [10.593, 7.364, 6.727], [10.404, 10.182, 7.202], [1.751, 5.773, 5.256], [4.149, 3.849, 10.416], [7.936, 5.685, 1.259], [6.232, 4.162, 5.169], [9.854, 5.645, 9.261]], "Sn": [[6.878, 0.04, 7.326], [3.65, 5.047, 1.147], [10.824, 2.865, 0.292], [4.254, 10.08, 1.224], [5.314, 3.502, 3.426], [5.177, 2.041, 10.796]]}}, "structure_relaxed_by_dft": {"cubic_cell_side_angstrom": 10.927, "positions_angstrom": {"Hf": [[2.058, 2.945, 8.148], [0.708, 5.822, 10.147], [0.911, 8.223, 1.596]], "In": [[8.174, 3.008, 5.261], [6.267, 6.979, 1.663], [8.905, 8.829, 2.639], [6.671, 0.436, 4.183], [9.754, 0.19, 9.122], [6.238, 7.83, 7.736], [4.118, 10.833, 8.565], [5.533, 8.59, 4.46], [9.541, 5.159, 2.468], [8.647, 6.776, 10.564], [10.483, 0.713, 3.27], [7.061, 6.021, 4.939], [2.517, 2.03, 2.258], [0.639, 7.487, 4.713], [3.385, 7.786, 9.993], [2.682, 9.965, 4.397], [7.934, 2.912, 8.838], [4.888, 3.065, 6.6], [1.599, 10.824, 10.308], [1.84, 3.83, 4.653], [0.088, 1.084, 6.361], [0.929, 8.737, 7.87], [9.041, 8.878, 6.25], [6.965, 9.885, 10.435], [3.124, 6.496, 6.709], [5.414, 5.225, 9.349], [7.872, 1.456, 1.353], [9.434, 5.736, 7.228]], "O": [[3.326, 4.408, 7.308], [0.909, 2.401, 3.51], [4.444, 6.862, 8.366], [3.829, 2.932, 4.651], [3.641, 1.75, 7.73], [4.996, 9.182, 10.415], [8.716, 3.874, 7.082], [8.199, 10.827, 2.864], [3.075, 0.076, 2.529], [5.92, 0.376, 1.029], [7.882, 7.049, 6.555], [7.728, 9.369, 8.403], [7.293, 9.853, 5.585], [10.608, 6.937, 2.808], [2.632, 9.504, 8.847], [8.567, 0.124, 10.823], [10.628, 7.323, 0.177], [5.119, 5.315, 2.616], [1.004, 0.073, 4.805], [0.981, 3.013, 6.475], [10.755, 9.848, 1.984], [6.989, 2.847, 10.852], [7.754, 8.361, 0.823], [6.952, 2.348, 3.272], [3.62, 0.719, 10.605], [4.839, 6.378, 0.173], [2.413, 4.19, 2.396], [6.411, 1.586, 6.005], [0.067, 9.577, 9.732], [9.715, 2.356, 9.72], [8.466, 1.153, 7.754], [2.476, 9.162, 0.575], [2.217, 8.428, 6.088], [8.808, 4.871, 4.377], [1.026, 1.176, 8.522], [6.085, 3.654, 8.233], [7.219, 7.574, 3.557], [7.065, 6.534, 9.23], [2.229, 6.452, 0.534], [10.767, 4.728, 0.873], [1.267, 3.864, 9.792], [4.764, 10.464, 4.541], [1.734, 6.851, 8.706], [9.647, 2.36, 1.906], [9.935, 8.879, 4.442], [5.214, 7.011, 5.74], [6.004, 0.767, 9.137], [2.009, 8.296, 3.29], [4.523, 2.64, 1.759], [1.176, 1.454, 0.717], [9.429, 1.418, 4.999], [5.268, 9.689, 7.291], [4.994, 8.568, 2.364], [10.584, 7.355, 6.712], [10.383, 10.171, 7.189], [1.757, 5.767, 5.244], [4.124, 3.838, 10.4], [7.913, 5.661, 1.27], [6.211, 4.16, 5.163], [9.833, 5.63, 9.22]], "Sn": [[6.868, 0.045, 7.312], [3.627, 5.046, 1.139], [10.812, 2.866, 0.297], [4.253, 10.065, 1.229], [5.305, 3.499, 3.418], [5.167, 2.042, 10.777]]}}, "run_times": ["melt and quench on the learned potential PET-MAD-S 1.6, 6 runs (97 to 102 atoms): 11,558 to 18,679 s each on 4 vCPUs (AMD EPYC).", "r²SCAN response to a field in our DFT code, 4 runs (97 to 102 atoms): 29 to 35 s each on one H100."]}